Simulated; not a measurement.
{"formula": "ThCr2Ge2", "space_group": "I4/mmm", "property": "relaxed structure and formation energy", "method": {"name": "r²SCAN", "program": "our DFT code", "known_error": "On magnetic metals in our tests, it missed measured formation enthalpies by 0.08 eV per atom and volumes by 2% on average. Its competing phases and elements may have used one too. Put on one zero, their energies agreed within 0.13 meV per atom in nine of ten, but about one magnetic run in fifty ended in another state."}, "notes": ["A learned potential took the relaxation's first steps, and DFT finished it. No distortion of lower symmetry was looked for, except any that an order of spins or orbitals brings, so the crystal may be unstable against one.", "The values with spin–orbit coupling rest on a further run, with no atom moved and the spins started along c. All the others leave it out. In our tests on ThN and ThTe, the coupling raised the formation energy by 0.01 eV per atom in our DFT code, but by 0.06 and 0.03 in VASP.", "The hull is built from a list of measured and predicted phases of these elements, in the same method. Most of those were relaxed by a learned potential and then loosely by DFT, which in a few left the potential's cell as it was.", "In our tests the cohesive energies of 22 transition metals missed by 0.4 eV per atom on average, and a compound carries its elements' errors in proportion.", "In our tests the cohesive energies of Th to Cm missed by up to 1 eV per atom.", "The states at the Fermi level are averaged over about 0.1 eV.", "Our list of phases has no other structure of this formula, so none was compared.", "r²SCAN puts the magnetic metals Cr, Fe and Co too low in energy beside many of their compounds, so one that has been made can seem unstable, most of all where that element is among its competing phases. In our tests, the formation energies of CoSb, Co₂P, Zr₂Co, HfCo₂, FeGe, FeSi and Cr₃Si lay about 0.1 to 0.2 eV per atom above measured ones, but those of Pt's alloys with Cr or Fe (CrPt₃, FePt, FePt₃ and Fe₃Pt) lay about as far below.", "Thorium has no stable isotope, so this crystal is radioactive.", "r²SCAN can give a metal moments that are too large, or that the real one lacks, and can choose the wrong order.", "r²SCAN's large moments on Cr made several metals' volumes over 5% too large in our tests."], "structure": {"cell": {"a": 4.197, "c": 10.775}, "sites": [["Th", "2a", 0, 0, 0], ["Cr", "4d", 0, 0.5, 0.25], ["Ge", "4e", 0, 0, 0.3835]], "relaxed_in": "r²SCAN", "before_relaxation": {"source": "a calculated one from the Materials Project", "space_group": "I4/mmm", "cell": {"a": 4.174, "c": 10.643}, "sites": [["Th", "2a", 0, 0, 0], ["Cr", "4d", 0, 0.5, 0.25], ["Ge", "4e", 0, 0, 0.3764]]}}, "values": {"formation_energy_eV_per_atom": -0.518, "energy_above_hull_meV_per_atom": 0, "cohesive_energy_eV_per_atom": 4.65, "band_gap_eV": 0.0, "states_at_fermi_level_per_eV_per_atom": 0.32, "unenhanced_sommerfeld_coefficient_mJ_per_K2_per_mol_of_atoms": 0.77, "density_g_per_cm3": 8.42, "volume_Å3_per_atom": 18.98, "magnetic_order": "antiferromagnetic", "kind_of_order_is_decided_in_this_method": true, "net_moment_μB_per_formula_unit": 0.0, "formation_energy_with_spin_orbit_eV_per_atom": -0.518, "band_gap_with_spin_orbit_eV": 0.0, "states_at_fermi_level_with_spin_orbit_per_eV_per_atom": 0.32, "dimensions_of_bonding": 3, "is_polar": false, "nearest_neighbours_Å": {"Ge–Ge": 2.51, "Cr–Ge": 2.54, "Th–Ge": 3.22}, "neighbours": {"Th": "8 Ge at 3.22 Å and 8 Cr at 3.41 Å", "Cr": "4 Ge at 2.54 Å, 4 Cr at 2.97 Å and 4 Th at 3.41 Å", "Ge": "1 Ge at 2.51 Å, 4 Cr at 2.54 Å and 4 Th at 3.22 Å"}, "lowest_mixture_of_other_formulas": [{"formula": "ThGe2", "space_group": "Cmmm", "share_of_atoms": 0.6, "formation_energy_eV_per_atom": -0.672, "structure_is_from": "the Materials Project"}, {"formula": "Cr", "share_of_atoms": 0.4}], "energy_above_that_mixture_meV_per_atom": -114}, "notes_on_the_results": {"notes": ["The formation energy is relative to fcc Th, antiferromagnetic bcc Cr and diamond Ge.", "The relaxed crystal is itself among the listed phases, one from the Materials Project, and the Materials Project or the COD lists a sample in its space group."]}, "run_times": {"relaxation_and_ground_state": ["Our DFT code, r²SCAN single point, 10 runs (spin-polarised): from 7 s (5 atoms, 128 k-points) to 24 s (5 atoms, 864 k-points) on 4 vCPUs (AMD EPYC), summing to 2.8 min.", "Our DFT code, r²SCAN single point, 2 runs (10 atoms, 288 k-points, spin-polarised, light settings): 14 s each on 16 vCPUs (AMD EPYC).", "Our DFT code, r²SCAN relaxation, 2 runs (5 atoms, 400 k-points, spin-polarised): 25 s (5 steps) and 27 s (12 steps) on 4 vCPUs (AMD EPYC).", "Our DFT code, r²SCAN relaxation (10 atoms, 200 k-points, spin-polarised, 7 steps): 19 s on 16 vCPUs (AMD EPYC).", "Our DFT code, r²SCAN single point with band energies (5 atoms, 864 k-points, bands at 187 k-points, spin-polarised): 16 s on 16 vCPUs (AMD EPYC).", "Our DFT code, r²SCAN single point with density of states (5 atoms, 243 k-points, 1,944-point k-mesh for the density of states, spin-polarised): 24 s on 4 vCPUs (AMD EPYC).", "Our DFT code, r²SCAN+SOC single point with density of states (5 atoms, 243 k-points, 1,944-point k-mesh for the density of states): 44 s on 16 vCPUs (AMD EPYC).", "Together these used 45 vCPU-minutes."]}}